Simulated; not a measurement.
{"formula": "ScTiCoRh", "space_group": "P4mm", "property": "relaxed structure and formation energy", "method": {"name": "r²SCAN", "program": "dft", "known_error": "On magnetic metals in our tests, it missed measured formation enthalpies by 0.08 eV per atom and volumes by 2% on average. Its competing phases and elements may have used any of our builds. Put on one zero, their energies agreed within 0.13 meV per atom in nine of ten, but about one magnetic run in fifty ended in another state."}, "notes": ["A learned potential took the relaxation's first steps, and DFT finished it. No distortion of lower symmetry was looked for, except any that an order of spins or orbitals brings, so the crystal may be unstable against one.", "The hull is built from a list of measured and predicted phases of these elements, in the same method. Most of those were relaxed by a learned potential and then loosely by DFT, which in a few left the potential's cell as it was.", "In our tests the cohesive energies of 22 transition metals missed by 0.4 eV per atom on average, and a compound carries its elements' errors in proportion.", "The states at the Fermi level are averaged over about 0.1 eV.", "Our list of phases has no other structure of this formula, so none was compared.", "r²SCAN puts the magnetic metals Cr, Fe and Co too low in energy beside many of their compounds, so one that has been made can seem unstable, most of all where that element is among its competing phases. In our tests, the formation energies of CoSb, Co₂P, Zr₂Co, HfCo₂, FeGe, FeSi and Cr₃Si lay about 0.1 to 0.2 eV per atom above measured ones, but those of Pt's alloys with Cr or Fe (CrPt₃, FePt, FePt₃ and Fe₃Pt) lay about as far below.", "r²SCAN can give a metal moments that are too large, or that the real one lacks, and can choose the wrong order."], "values": {"formation_energy_eV_per_atom": -0.666, "energy_above_hull_meV_per_atom": 76, "cohesive_energy_eV_per_atom": 5.39, "band_gap_eV": 0.0, "states_at_fermi_level_per_eV_per_atom": 0.43, "unenhanced_sommerfeld_coefficient_mJ_per_K2_per_mol_of_atoms": 1.02, "density_g_per_cm3": 7.01, "volume_Å3_per_atom": 15.09, "magnetic_order": "ferromagnetic", "kind_of_order_is_decided_in_this_method": true, "net_moment_μB_per_formula_unit": 1.0, "dimensions_of_bonding": 3, "is_polar": true, "nearest_neighbours_Å": {"Ti–Co": 2.58, "Ti–Rh": 2.67, "Sc–Co": 2.76}, "neighbours": {"Sc": "4 Co at 2.76 Å, 4 Rh at 2.80 Å, 2 Ti at 3.06 and 3.28 Å and 4 Sc at 3.08 Å", "Ti": "4 Co at 2.58 Å, 4 Rh at 2.67 Å, 2 Sc at 3.06 and 3.28 Å and 4 Ti at 3.08 Å", "Co": "4 Ti at 2.58 Å, 4 Sc at 2.76 Å, 1 Rh at 2.90 Å and 4 Co at 3.08 Å", "Rh": "4 Ti at 2.67 Å, 4 Sc at 2.80 Å, 1 Co at 2.90 Å and 4 Rh at 3.08 Å"}, "lowest_mixture_of_other_formulas": [{"formula": "TiCo", "space_group": "Pm-3m", "share_of_atoms": 0.5, "formation_energy_eV_per_atom": -0.408, "structure_is_from": "the Materials Project"}, {"formula": "ScRh", "space_group": "Pm-3m", "share_of_atoms": 0.5, "formation_energy_eV_per_atom": -1.075, "structure_is_from": "the Materials Project"}], "energy_above_that_mixture_meV_per_atom": 76}, "structure": {"cell": {"a": 3.085, "c": 6.343}, "sites": [["Sc", "1a", 0, 0, 0], ["Ti", "1a", 0, 0, 0.4825], ["Co", "1b", 0.5, 0.5, 0.2666], ["Rh", "1b", 0.5, 0.5, 0.7241]], "relaxed_in": "r²SCAN", "before_relaxation": {"source": "a calculated one from the Alexandria database", "space_group": "P4mm", "cell": {"a": 3.059, "c": 6.436}, "sites": [["Sc", "1a", 0, 0, 0], ["Ti", "1a", 0, 0, 0.4761], ["Co", "1b", 0.5, 0.5, 0.2671], ["Rh", "1b", 0.5, 0.5, 0.7223]]}}, "notes_on_the_results": {"notes": ["The formation energy is relative to hcp Sc (ferromagnetic in r²SCAN, unlike the real metal; the moments lower that metal by about 40 meV per Sc atom), ω-Ti (lower in r²SCAN than its usual form), ferromagnetic fcc Co (lower in r²SCAN than its usual form) and fcc Rh."]}, "run_times": {"relaxation_and_ground_state": ["The learned potential PET-OMat, first guess at the structure, which DFT may not use (4 atoms): 12 s on 4 vCPUs (AMD EPYC).", "r²SCAN single point, 13 runs: from 4 s (4 atoms, 144 k-points, spin-polarised) to 37 s (16 atoms, 196 k-points, spin-polarised, light settings) on 4 vCPUs, summing to 3.8 min.", "r²SCAN single point, 2 runs (16 atoms, spin-polarised): 11 s (192 k-points, light settings) and 36 s (900 k-points) on 16 vCPUs (AMD EPYC).", "r²SCAN relaxation (4 atoms, 576 k-points, spin-polarised, 6 steps): 24 s on 4 vCPUs (Intel Xeon).", "r²SCAN relaxation, 6 runs (spin-polarised): from 13 s (8 atoms, 288 k-points, 6 steps) to 2.2 min (16 atoms, 900 k-points, 4 steps) on 16 vCPUs, summing to 4.3 min.", "r²SCAN single point with band energies (4 atoms, 3,600 k-points, bands at 306 k-points, spin-polarised): 23 s on 16 vCPUs (AMD EPYC).", "Together these used 1.8 vCPU-hours."]}}